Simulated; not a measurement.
{"formula": "RbLuGeSe3", "space_group": "P2_1/m", "property": "band gap", "method": {"name": "HSE06, without phonons or spin–orbit coupling, but for the values that name the coupling", "program": "dft", "known_error": "In our tests on 150 semiconductors to which it gave 1 to 4 eV, HSE06 missed the measured gap by 0.3 eV on average, and was up to about 1 eV too narrow in ionic ones."}, "notes": ["HSE06's band edges were sought on its k-mesh, at points where the ground state's bands lie at or near their edges, and where its own levels pointed to a narrower gap. So a place that symmetry doesn't fix is usually taken from those bands, and is only rough.", "Coordinates of k are in the reciprocal axes of the conventional cell."], "structure": {"cell": {"a": 8.697, "b": 3.968, "c": 10.98, "beta": 110.93}, "sites": [["Rb", "2e", 0.2295, 0.25, 0.2765], ["Lu", "2e", 0.6313, 0.25, 0.1558], ["Ge", "2e", 0.1269, 0.25, 0.5569], ["Se", "2e", 0.121, 0.25, 0.7777], ["Se", "2e", 0.6062, 0.25, 0.898], ["Se", "2e", 0.6677, 0.25, 0.4228]], "relaxed_in": "r²SCAN+rVV10", "starting_structure": "a calculated one from the Open Quantum Materials Database"}, "values": {"band_gap_eV": 1.54, "gap_type": "indirect", "valence_top_at": "near k = (0.32, 0.09, −0.33)", "conduction_bottom_at": "Γ", "least_direct_gap_eV": 1.61, "least_direct_gap_at": "Γ", "band_gap_with_spin_orbit_eV": 1.52}, "ground_state": {"method": "r²SCAN+rVV10", "program": "dft", "energy_above_hull_meV_per_atom": 5, "band_gap_eV": 1.21, "magnetic_order": "none"}, "notes_on_the_results": {"notes": ["At their nearest, the two edges' k-points lie 0.29 Å⁻¹ apart.", "The gap with spin–orbit coupling is HSE06's, less the 0.02 eV that the coupling takes from the gap in r²SCAN on this structure."]}, "run_times": {"this_property": ["HSE06 single point with band energies (12 atoms, 48 k-points, bands at 3 k-points): 44 s on 16 vCPUs (Intel Xeon).", "r²SCAN single point, 2 runs (12 atoms): 22 s (30 k-points) and 50 s (120 k-points) on 4 vCPUs (Intel Xeon).", "r²SCAN single point with band energies (12 atoms, 30 k-points, bands at 69 k-points): 16 s on 16 vCPUs (Intel Xeon).", "r²SCAN single point with band energies, 2 runs (12 atoms, 30 k-points): 33 s (bands at 30 k-points) and 55 s (bands at 35 k-points) on 4 vCPUs (Intel Xeon).", "r²SCAN+SOC single point with band energies (12 atoms, 30 k-points, with a search for the band edges over many further k-points): 29 s on 16 vCPUs (Intel Xeon).", "Together these used 34 vCPU-minutes.", "Of these, the runs added for a study of the band edges with spin–orbit coupling (methods run: r²SCAN, r²SCAN+SOC) used 23 vCPU-minutes.", "A calculation may also rest on runs that weren't added for it."]}}